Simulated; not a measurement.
{"formula": "LaRh2Bi2", "space_group": "P4/nmm", "property": "relaxed structure and formation energy", "method": {"name": "r²SCAN", "program": "dft", "known_error": "On compounds other than oxides and halides in our tests, it missed measured formation enthalpies by 0.06 eV per atom and volumes by 1.6% on average. Its competing phases and elements may have used any of our builds. Put on one zero, their energies agreed within 0.13 meV per atom in nine of ten, but about one magnetic run in fifty ended in another state."}, "notes": ["A learned potential took the relaxation's first steps, and DFT finished it. No distortion of lower symmetry was looked for, except any that an order of spins or orbitals brings, so the crystal may be unstable against one.", "The hull is built from a list of measured and predicted phases of these elements, in the same method. Most of those were relaxed by a learned potential and then loosely by DFT, which in a few left the potential's cell as it was.", "In our tests the cohesive energies of 22 transition metals missed by 0.4 eV per atom on average, and a compound carries its elements' errors in proportion.", "Without spin–orbit coupling, which lowers free atoms of Tl, Pb, Bi and Po, the cohesive energy is too high.", "The states at the Fermi level are averaged over about 0.1 eV.", "A label such as Rh1 counts that element's sites, in the structure's order.", "The formation energy is relative to double hcp La, fcc Rh and rhombohedral Bi.", "The magnetic orders were compared without spin–orbit coupling, which is strong on Rh, and can change which is lowest."], "caution": "Some of these results are doubtful; see the notes after them.", "structure": {"origin_choice": 2, "cell": {"a": 4.683, "c": 10.774}, "sites": [["La", "2c", 0.25, 0.25, 0.2395], ["Rh", "2a", 0.75, 0.25, 0], ["Rh", "2c", 0.25, 0.25, 0.6267], ["Bi", "2b", 0.75, 0.25, 0.5], ["Bi", "2c", 0.25, 0.25, 0.8703]], "relaxed_in": "r²SCAN", "before_relaxation": {"source": "a guess, made by putting other elements into another crystal's structure, and relaxing or resizing it with learned potentials", "space_group": "P4/nmm", "origin_choice": 2, "cell": {"a": 4.819, "c": 10.262}, "sites": [["La", "2c", 0.25, 0.25, 0.2332], ["Rh", "2a", 0.75, 0.25, 0], ["Rh", "2c", 0.25, 0.25, 0.6181], ["Bi", "2b", 0.75, 0.25, 0.5], ["Bi", "2c", 0.25, 0.25, 0.875]]}}, "values": {"formation_energy_eV_per_atom": -0.589, "energy_above_hull_meV_per_atom": 26, "cohesive_energy_eV_per_atom": 4.46, "band_gap_eV": 0.0, "states_at_fermi_level_per_eV_per_atom": 0.58, "unenhanced_sommerfeld_coefficient_mJ_per_K2_per_mol_of_atoms": 1.36, "density_g_per_cm3": 10.72, "volume_Å3_per_atom": 23.63, "magnetic_order": "ferromagnetic", "kind_of_order_is_decided_in_this_method": false, "net_moment_μB_per_formula_unit": 0.49, "formation_energy_with_spin_orbit_eV_per_atom": -0.534, "band_gap_with_spin_orbit_eV": 0.0, "states_at_fermi_level_with_spin_orbit_per_eV_per_atom": 0.6, "dimensions_of_bonding": 3, "is_polar": false, "nearest_neighbours_Å": {"Rh–Bi": 2.63, "La–Rh": 3.48}, "neighbours": {"La": "8 Rh (4 at 3.48 and 4 at 3.61 Å) and 8 Bi (4 at 3.52 and 4 at 3.65 Å) [1 more Bi at 3.98 Å]", "Rh1": "4 Bi at 2.73 Å, 4 Rh at 3.31 Å and 4 La at 3.48 Å", "Rh2": "5 Bi (1 at 2.63 and 4 at 2.71 Å) and 4 La at 3.61 Å", "Bi1": "4 Rh at 2.71 Å, 4 Bi at 3.31 Å and 4 La at 3.65 Å [distorted cuboctahedron]", "Bi2": "5 Rh (1 at 2.63 and 4 at 2.73 Å) and 4 La at 3.52 Å [1 more La at 3.98 Å]"}, "lowest_mixture_of_other_formulas": [{"formula": "La2Rh3Bi2", "space_group": "I2_13", "share_of_atoms": 0.467, "formation_energy_eV_per_atom": -0.778, "structure_is_from": "Alexandria"}, {"formula": "RhBi", "space_group": "P6_3/mmc", "share_of_atoms": 0.4, "formation_energy_eV_per_atom": -0.192, "structure_is_from": "the Materials Project"}, {"formula": "LaBi", "space_group": "Fm-3m", "share_of_atoms": 0.133, "formation_energy_eV_per_atom": -1.312, "structure_is_from": "the Materials Project"}], "energy_above_that_mixture_meV_per_atom": 26}, "notes_on_the_results": {"notes": ["The values with spin–orbit coupling rest on a further run, with no atom moved and the spins started along c. All the others leave it out. In our tests on four compounds of Pb, formation energies lay 0.12 eV per atom below measured enthalpies on average without the coupling, and 0.03 below with it. The coupling's change in the states at the Fermi level is only rough, above all near a band's edge, since its tetrahedra aren't corrected for the bands' curvature.", "Another structure of this formula, one from Alexandria in space group P2_1/m, lies 12 meV per atom below the crystal. That structure has a formation energy of −0.601 eV per atom and 23.8 Å³ per atom, and is listed with 10 atoms in its primitive cell. On its own mesh of k-points, that structure's gap is zero in r²SCAN.", "The magnetic order is undecided, since the lowest states are too close to rank with confidence. DFT often gives a metal weak moments that the real one lacks, so this one's may not be real."]}, "run_times": {"relaxation_and_ground_state": ["The learned potential PET-MAD, first guess at the structure, which DFT may not use (10 atoms): 6 s on 4 vCPUs (AMD EPYC).", "r²SCAN single point, 14 runs: from 8 s (10 atoms, 128 k-points, light settings) to 33 s (20 atoms, 64 k-points, spin-polarised, light settings) on 4 vCPUs (AMD EPYC), summing to 4.8 min.", "r²SCAN single point, 9 runs (spin-polarised): from 15 s (10 atoms, 512 k-points) to 55 s (40 atoms, 32 k-points, light settings) on 16 vCPUs (AMD EPYC), summing to 3.5 min.", "r²SCAN relaxation, 4 runs: from 10 s (10 atoms, 192 k-points, 5 steps) to 44 s (20 atoms, 256 k-points, spin-polarised, 4 steps) on 16 vCPUs (AMD EPYC), summing to 95 s.", "r²SCAN single point, 4 runs (spin-polarised, light settings): from 39 s (20 atoms, 64 k-points) to 97 s (40 atoms, 32 k-points) on 16 vCPUs (AMD EPYC), summing to 4.3 min.", "r²SCAN single point, 2 runs (spin-polarised, light settings): 74 s (20 atoms, 64 k-points) and 92 s (10 atoms, 128 k-points) on 4 vCPUs (AMD EPYC).", "r²SCAN single point with band energies (10 atoms, 512 k-points, bands at 111 k-points, spin-polarised): 28 s on 16 vCPUs (AMD EPYC).", "r²SCAN single point with density of states (10 atoms, 72 k-points, 576-point k-mesh for the density of states, spin-polarised): 17 s on 16 vCPUs (AMD EPYC).", "r²SCAN+SOC single point with density of states (10 atoms, 72 k-points, 576-point k-mesh for the density of states): 33 s on 16 vCPUs (AMD EPYC).", "Together these used 3.4 vCPU-hours."]}}